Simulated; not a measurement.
{"formula": "AuTeI", "space_group": "P2_1/c", "property": "an insulator's gap by self-consistent GW, with excitons in the screening", "method": {"name": "QSGW with the vertex, starting from the crystal as relaxed in r²SCAN+rVV10", "program": "VASP 6.6.1; our DFT code", "as_run": ["QSGW with the vertex, by VASP on top of our DFT code's G₀W₀, on the structure that r²SCAN+rVV10 relaxed in our DFT code, without spin–orbit coupling or phonons. Starting from HSE06, the levels and orbitals are iterated in both G and the screening, first plainly and then with the attraction between electrons and holes in the screening."], "by_quantity": ["band gap, least direct gap: QSGW with the vertex"], "in_general": "Quasiparticle self-consistent GW, with a vertex that adds the attraction between electrons and holes to its screening, and so removes most of plain QSGW's excess. A like method missed measured gaps by 0.3 eV on average over 101 crystals (Großmann and colleagues, 2025). Spin–orbit coupling and phonons, which both narrow gaps, are left out. Our DFT code calculates the first step and VASP the further cycles. Our own scripts extrapolate the first step in plane waves and k-points, add the cycles' change, corrected for their coarse mesh, and interpolate onto denser bands."}, "notes": ["QSGW with the vertex, by VASP on top of our DFT code's G₀W₀, on the structure that r²SCAN+rVV10 relaxed in our DFT code, without spin–orbit coupling or phonons. Starting from HSE06, the levels and orbitals are iterated in both G and the screening, first plainly and then with the attraction between electrons and holes in the screening.", "The attraction between electrons and holes makes the electrons screen more strongly, and that is what narrows the gap."], "caution": "Some of these results are doubtful; see the notes after them.", "values": {"band_gap_by_QSGW_with_the_vertex_in_eV": 1.56, "least_direct_gap_by_QSGW_with_the_vertex_in_eV": 1.61}, "structure": {"cell": {"a": 7.282, "b": 7.672, "c": 7.309, "beta": 105.5}, "sites": [["Au", "4e", 0.0312, 0.1372, 0.2663], ["Te", "4e", 0.1764, 0.634, 0.9862], ["I", "4e", 0.3214, 0.0899, 0.1063]], "relaxed_in": "r²SCAN+rVV10", "starting_structure": "a measured one from the Crystallography Open Database"}, "notes_on_the_results": {"notes": ["Band gap by QSGW with the vertex: 1.56 eV, indirect, from Γ to a point near k = (0, 0.4, 0). The least direct gap is 1.61 eV, at a point near k = (0.03, 0.39, 0.08). Other k-points, in another valley or along a flat band, lie so near an edge in energy that whether the gap is direct is too close to tell. Taken at face value, the valence band is about as high at a point near k = (0.17, 0.04, 0.22) as at Γ, and the conduction band is 0.01 eV higher at a point near k = (0.5, 0.04, −0.33) than at a point near k = (0, 0.4, 0). Here k is in the reciprocal axes of the conventional cell.", "Between the two edge states HSE06 gives a gap of 1.42 eV, one step of GW from it gives 1.67, QSGW gives 1.69 and QSGW with the vertex gives 1.56.", "Spin–orbit coupling narrows r²SCAN's gap by 0.18 eV, which isn't included."], "on_the_method": {"caveats": ["The vertex's step is from 4 k-points, with 48 filled bands and 52 empty ones. The numerical error is about ±0.15 eV, its largest part from interpolating between the mesh's k-points."], "uncertainty_of_the_calculation": {"band gap": "0.15 eV"}}}, "run_times": {"this_calculation": ["Our DFT code, G₀W₀@HSE06 quasiparticle energies with their ground state, 2 runs (12 atoms, 997 bands, 100 eV screening cutoff): 67 s (2×2×2 k-mesh) and 99 s (16 k-points) on 16 vCPUs (Intel Xeon).", "Our DFT code, G₀W₀@r²SCAN quasiparticle energies with their ground state, 3 runs (12 atoms, 2 k-points): from 20 s (997 bands, 100 eV screening cutoff) to 86 s (1,998 bands, 165 eV screening cutoff) on 4 vCPUs (AMD EPYC), summing to 2.5 min.", "Our DFT code, G₀W₀@r²SCAN quasiparticle energies with their ground state (12 atoms, 2 k-points, 3,850 bands, 260 eV screening cutoff): 3.3 min on 16 vCPUs (Intel Xeon).", "Our DFT code, r²SCAN+rVV10 single point with band energies, 2 runs (12 atoms, 30 k-points): 19 s (bands at 1 k-point) and 41 s (bands at 2 k-points) on 4 vCPUs (Intel Xeon).", "Our DFT code, r²SCAN single point (12 atoms, 30 k-points): 7 s on 4 vCPUs (AMD EPYC).", "Our DFT code, r²SCAN single point (12 atoms, 5×5×5 k-mesh): 15 s on 16 vCPUs (Intel Xeon).", "Our DFT code, r²SCAN single point with band energies, 3 runs (12 atoms, 30 k-points): from 13 s (bands at 74 k-points) to 17 s (bands at 79 k-points) on 16 vCPUs, summing to 46 s.", "Our DFT code, r²SCAN single point with band energies (12 atoms, 30 k-points, bands at 4 k-points): 37 s on 4 vCPUs (Intel Xeon).", "Our DFT code, r²SCAN+SOC single point with band energies (12 atoms, 30 k-points, with a search for the band edges over many further k-points): 22 s on 16 vCPUs (Intel Xeon)."]}}